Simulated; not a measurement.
{"formula": "Fe(SeO3)F", "space_group": "P2_1/c", "property": "band gap and magnetic moments under pressure", "method": {"name": "r²SCAN+U (U = 2.5 eV on Fe), from cells of slightly less and more volume with the shape and atoms relaxed, at 0 K", "program": "dft", "known_error": "In our tests of r²SCAN on nine mostly stiff crystals without moments, the gap's dE/d ln V was on average 1.0 eV from the measured one and its dE/dP 7 meV per GPa, though a soft crystal's error per GPa can be many times that, and those tests say nothing of a magnet's slopes."}, "notes": ["The remaining notes are on the crystal's structure and ground state.", "In our tests on oxides, the gap in r²SCAN with a U missed measured ones by 0.5 eV on average, and was about as often too wide as too narrow.", "r²SCAN+U can choose the wrong magnetic order, or give one to a crystal that really has none."], "caution": "Some of these results are doubtful; see the notes after them.", "structure": {"cell": {"a": 5.009, "b": 5.191, "c": 12.386, "beta": 105.5}, "sites": [["Fe", "4e", 0.1179, 0.2456, 0.0727], ["Se", "4e", 0.3184, 0.1437, 0.335], ["O", "4e", 0.0897, 0.0774, 0.21], ["O", "4e", 0.1127, 0.0612, 0.4243], ["O", "4e", 0.4823, 0.1255, 0.6522], ["F", "4e", 0.2371, 0.5644, 0.5075]], "relaxed_in": "r²SCAN+U (U = 2.5 eV on Fe)", "starting_structure": "a measured one from the Crystallography Open Database"}, "values": {"gap_slope_with_pressure_meV_per_GPa": 7.7, "gap_slope_with_log_volume_eV": -0.5, "least_direct_gap_slope_with_log_volume_eV": null, "log_moment_slope_with_log_volume": 0.02, "hydrostatic_bulk_modulus_GPa": 64.0}, "ground_state": {"method": "r²SCAN+U", "program": "dft", "energy_above_hull_meV_per_atom": 0, "band_gap_eV": 2.76, "magnetic_order": "antiferromagnetic"}, "notes_on_the_results": {"notes": ["With 2% less and more volume (steps of 0.02 in ln V), and the shape and atoms relaxed, in the same magnetic order, the pressure changes by +1.33 and −1.23 GPa, which is a bulk modulus of 64.0 GPa. Each 1% of volume changes a by 0.53%, b by 0.42% and c by 0.08%, and the angles too.", "The r²SCAN+U gap changes by +6 meV when squeezed and by −14 meV when stretched, so dE/d ln V is −0.50 eV and dE/dP is 7.7 meV per GPa. The two sides differ, so that slope is rough.", "The least direct gap changes by +3 meV when squeezed and by −12 meV when stretched. Those make no single slope. The squeezed side alone gives a dE/d ln V of −0.14 eV and the stretched side −0.60, and neither counts as a result.", "The integral of the spin density's size, which is 0.79 μB per atom, changes by −0.04% when squeezed and by +0.03% when stretched, so d ln m/d ln V is 0.02.", "A slope of under 1 eV in the volume is within the method's error, so even its sign is unsure."]}, "run_times": {"this_property": ["r²SCAN+U relaxation in a fixed cell, 7 runs (48 atoms, 60 k-points, spin-polarised): from 49 s (1 step) to 96 s (5 steps) on 16 vCPUs (AMD EPYC), summing to 8.9 min.", "r²SCAN+U single point with band energies, 3 runs (48 atoms, 60 k-points, bands at 38 k-points, spin-polarised): 61 to 81 s each on 16 vCPUs (AMD EPYC), summing to 3.5 min.", "Together these used 3.3 vCPU-hours."]}}